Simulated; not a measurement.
{"material": "amorphous Hf₀.₅Zr₀.₅O₁.₄₅N₀.₃₆ on Si", "family": "amorphous insulators on silicon, germanium and other cubic channels", "design": {"channel": "Si", "host": "Zr", "guest": "Hf", "share": 0.5, "nitrogen": 0.2}, "what": "one periodic stack of amorphous Hf₀.₅Zr₀.₅O₁.₄₅N₀.₃₆ and Si(001), with two interfaces", "formula": "Hf20Zr20N18O69Si88", "method": "A stack is periodic, with two abrupt interfaces on Si(001), and has no native oxide, interlayer, hydrogen or fixed charge. The insulator has just enough extra anions to take the electrons of the faces' cut bonds. The insulator was melted and quenched between the faces by the learned potential PET-MAD, with every mass set to 25 u, under restraints that keep the channel whole, its back bonds free of anions, the anions apart and the film unpolarised. Then r²SCAN relaxed it for up to about eight steps at one k-point, with the channel's inner planes held, and lined up the two sides by the potentials at their atoms. The insulator's edges are medians over 6 cells of the glass alone, which PET-MAD quenched and r²SCAN relaxed. They are from PBE0 with 1/ε∞ of exact exchange, in one snapshot of PET-MAD's zero-point and 300 K vibrations. The channel's edges are HSE06's at r²SCAN's lattice, with the valence edge raised as spin–orbit coupling raises r²SCAN's. The code is our DFT code, but for the channel's lattice and spin–orbit shift and the glass's ε∞, which are VASP's.", "check_against_measurements": {"summary": "This method failed its check, against internal photoemission from one group on 12 channels and photoemission from seven groups on silicon. Between channels, a change in the insulator's conduction edge over the channel's valence edge was 0.68 eV off (root mean square), where 0.5 was allowed and predicting no change gives 0.70. A change of insulator was 0.69 eV off for electrons, against 0.64, and 0.87 for holes, against 0.92. Without silica, both were about twice as far off as predicting no change. Against internal photoemission, the conduction edges of insulators other than silica lay 0.5 eV too low on silicon, on average, and 0.5 eV too high on germanium. Barriers for holes were 0.7 eV too high on average, and Al₂O₃'s and HfO₂'s on silicon 0.9 to 2.3 eV too high. Nine of the alloy channels weren't compared, SiGe among them. The channel's gap, which the barrier for electrons subtracts, is unchecked, as are the density, the permittivity and the bonds.", "properties": {}}, "caveats": ["The potential feels no long-range field, and it sets where the ions near the interface end up, and so the interface's dipole. Melting eight pairs again in r²SCAN moved their mean barriers by up to 0.7 eV, and the standard errors leave that out.", "A stack has a gap if r²SCAN gives it over 0.3 eV at its one k-point. The others are averaged in, and the mean is unsound if they are the majority.", "By our own rule, a cell is partly crystallised if its cations' strongest Bragg peak is over half a perfect crystal's. Glassy ones have 0.15 to 0.4 of it, and some lie between.", "The hybrid's gaps of these glasses can miss those of real films by about 2 eV either way. Silica's is 9.9 eV against a measured 8.9 (Afanas'ev and Stesmans, 2000)."], "against_photoemission": "This very pair wasn't compared. In the check's Al₂Hf₂O₇ on Si, the insulator's conduction edge over the channel's valence edge is 0.76 eV below one group's measured value, and the barrier for holes is 1.77 eV above one group's measured value. In the check's HfO₂ on Si, the insulator's conduction edge over the channel's valence edge is 0.65 eV below the median of 3 series of measurements (whose values span 0.1 eV), and the barrier for holes is 1.12 eV above the median of 6 series of measurements (whose values span 0.6 eV). In the check's Hf₀.₇Si₀.₃O₂ on Si, the insulator's conduction edge over the channel's valence edge is 0.37 eV below the median of 2 series of measurements (whose values span 0.5 eV), and the barrier for holes is 1.20 eV above the median of 2 series of measurements (whose values span 0.6 eV). In the check's Hf₀.₉Si₀.₁O₂ on Si, the insulator's conduction edge over the channel's valence edge is 0.25 eV below one group's measured value, and the barrier for holes is 0.63 eV above one group's measured value. In the check's ZrO₂ on Si, the insulator's conduction edge over the channel's valence edge is 0.57 eV below the median of 3 series of measurements (whose values span 1.0 eV), and the barrier for holes is 0.30 eV above the median of 3 series of measurements (whose values span 0.6 eV). Nitrogen moves the valence edge, and this design may miss by another amount.", "this_stack": {"electron_barrier_ev": 2.232, "hole_barrier_ev": 0.962, "r2scan_gap_at_one_k_point_ev": 0.132}, "mean_of_all_stacks": {"electron_barrier_ev": 1.124, "hole_barrier_ev": 2.072, "percent_with_a_gap": 80.0}, "partly_crystallised": false, "strongest_bragg_peak_of_the_cations": 0.185, "mean_atom_of_the_channel_faces": {"bonds_to_insulator_anions": 1.75, "bonds_to_insulator_cations": 0.0, "bonds_along_the_face": 0.25, "share_with_under_four_bonds": 0.0}, "largest_force_left_ev_angstrom": 0.116, "quench_ps": 14.1, "structure_from_learned_potential": {"lattice_angstrom": [[10.88, 0.0, 0.0], [0.0, 10.88, 0.0], [0.0, 0.0, 29.938]], "sites_fractional": [["Si", 0.018, 0.0219, 0.4483], ["Si", 0.2371, 0.2232, 0.46], ["Si", 0.0298, 0.5275, 0.4565], ["Si", 0.2298, 0.748, 0.4584], ["Si", 0.5445, 0.0372, 0.4589], ["Si", 0.706, 0.2049, 0.4538], ["Si", 0.529, 0.5183, 0.4545], ["Si", 0.7542, 0.7131, 0.4592], ["Si", 0.1357, 0.3762, 0.4141], ["Si", 0.3848, 0.123, 0.4126], ["Si", 0.1257, 0.8742, 0.4058], ["Si", 0.3777, 0.6326, 0.4138], ["Si", 0.6233, 0.3679, 0.4091], ["Si", 0.8679, 0.128, 0.4083], ["Si", 0.6385, 0.8727, 0.4164], ["Si", 0.8834, 0.6184, 0.4069], ["Si", 0.0019, 0.2563, 0.3658], ["Si", 0.2561, 0.002, 0.3642], ["Si", 0.9993, 0.7502, 0.362], ["Si", 0.2552, 0.5034, 0.3662], ["Si", 0.4969, 0.2493, 0.3634], ["Si", 0.7495, 0.9957, 0.3644], ["Si", 0.5039, 0.7558, 0.3671], ["Si", 0.7505, 0.4953, 0.3639], ["Si", 0.125, 0.125, 0.318], ["Si", 0.375, 0.375, 0.318], ["Si", 0.125, 0.625, 0.318], ["Si", 0.375, 0.875, 0.318], ["Si", 0.625, 0.125, 0.318], ["Si", 0.875, 0.375, 0.318], ["Si", 0.625, 0.625, 0.318], ["Si", 0.875, 0.875, 0.318], ["Si", 0.0, 0.0, 0.2726], ["Si", 0.25, 0.25, 0.2726], ["Si", 0.0, 0.5, 0.2726], ["Si", 0.25, 0.75, 0.2726], ["Si", 0.5, 0.0, 0.2726], ["Si", 0.75, 0.25, 0.2726], ["Si", 0.5, 0.5, 0.2726], ["Si", 0.75, 0.75, 0.2726], ["Si", 0.125, 0.375, 0.2271], ["Si", 0.375, 0.125, 0.2271], ["Si", 0.125, 0.875, 0.2271], ["Si", 0.375, 0.625, 0.2271], ["Si", 0.625, 0.375, 0.2271], ["Si", 0.875, 0.125, 0.2271], ["Si", 0.625, 0.875, 0.2271], ["Si", 0.875, 0.625, 0.2271], ["Si", 0.0, 0.25, 0.1817], ["Si", 0.25, 0.0, 0.1817], ["Si", 0.0, 0.75, 0.1817], ["Si", 0.25, 0.5, 0.1817], ["Si", 0.5, 0.25, 0.1817], ["Si", 0.75, 0.0, 0.1817], ["Si", 0.5, 0.75, 0.1817], ["Si", 0.75, 0.5, 0.1817], ["Si", 0.125, 0.125, 0.1363], ["Si", 0.375, 0.375, 0.1363], ["Si", 0.125, 0.625, 0.1363], ["Si", 0.375, 0.875, 0.1363], ["Si", 0.625, 0.125, 0.1363], ["Si", 0.875, 0.375, 0.1363], ["Si", 0.625, 0.625, 0.1363], ["Si", 0.875, 0.875, 0.1363], ["Si", 0.9927, 0.0082, 0.0894], ["Si", 0.2465, 0.2541, 0.0873], ["Si", 0.9992, 0.4999, 0.0915], ["Si", 0.2531, 0.7471, 0.0886], ["Si", 0.5035, 0.9918, 0.0912], ["Si", 0.7503, 0.2499, 0.0913], ["Si", 0.4925, 0.4991, 0.0891], ["Si", 0.7457, 0.7557, 0.0908], ["Si", 0.1099, 0.3805, 0.04], ["Si", 0.3828, 0.1204, 0.0479], ["Si", 0.1179, 0.8765, 0.0486], ["Si", 0.3722, 0.6171, 0.0376], ["Si", 0.6161, 0.3645, 0.0472], ["Si", 0.8658, 0.1332, 0.0402], ["Si", 0.6183, 0.8653, 0.0402], ["Si", 0.8726, 0.6287, 0.0493], ["Si", 0.9575, 0.2875, 0.99], ["Si", 0.2563, 0.9916, 0.0063], ["Si", 0.9982, 0.7489, 0.0015], ["Si", 0.2041, 0.5306, 0.9922], ["Si", 0.5396, 0.1988, 0.0005], ["Si", 0.7024, 0.035, 0.0001], ["Si", 0.5378, 0.6932, 0.9901], ["Si", 0.7385, 0.5037, 0.0089], ["O", 0.3786, 0.3291, 0.6902], ["N", 0.3244, 0.8015, 0.6105], ["O", 0.3815, 0.1521, 0.6264], ["O", 0.4809, 0.468, 0.5033], ["Hf", 0.121, 0.919, 0.5364], ["O", 0.2428, 0.4792, 0.8423], ["N", 0.5707, 0.6816, 0.7249], ["O", 0.4408, 0.3113, 0.8462], ["Hf", 0.9951, 0.4631, 0.733], ["O", 0.4947, 0.004, 0.5087], ["O", 0.3691, 0.8351, 0.8403], ["O", 0.984, 0.9706, 0.4975], ["O", 0.737, 0.9861, 0.9507], ["O", 0.6306, 0.4209, 0.6741], ["Hf", 0.3471, 0.8452, 0.9096], ["Zr", 0.7392, 0.5432, 0.6296], ["Zr", 0.9367, 0.6343, 0.548], ["Zr", 0.8824, 0.6284, 0.8175], ["Hf", 0.8231, 0.2747, 0.7853], ["Hf", 0.0287, 0.6984, 0.9075], ["Zr", 0.4917, 0.3185, 0.6352], ["O", 0.515, 0.9439, 0.7835], ["Hf", 0.8844, 0.177, 0.8827], ["O", 0.1241, 0.6413, 0.4713], ["Zr", 0.7365, 0.3248, 0.5633], ["O", 0.9723, 0.6599, 0.758], ["O", 0.2102, 0.7337, 0.897], ["N", 0.9948, 0.9806, 0.7468], ["O", 0.7479, 0.2527, 0.9212], ["O", 0.5969, 0.4308, 0.5882], ["O", 0.6505, 0.3752, 0.7671], ["O", 0.0504, 0.5916, 0.8489], ["O", 0.1925, 0.2684, 0.8716], ["Hf", 0.267, 0.2257, 0.5796], ["N", 0.469, 0.6225, 0.8353], ["Zr", 0.5801, 0.5843, 0.5423], ["O", 0.9505, 0.1699, 0.8165], ["O", 0.2092, 0.1046, 0.6956], ["O", 0.9816, 0.5268, 0.9277], ["Hf", 0.1574, 0.1324, 0.915], ["O", 0.2229, 0.4714, 0.9433], ["O", 0.7706, 0.5325, 0.5564], ["Hf", 0.4116, 0.8827, 0.5526], ["O", 0.1163, 0.6558, 0.9846], ["O", 0.7169, 0.2169, 0.8382], ["Hf", 0.0231, 0.1071, 0.6982], ["O", 0.5802, 0.1731, 0.6797], ["O", 0.8809, 0.8124, 0.694], ["N", 0.8446, 0.5033, 0.6895], ["O", 0.9182, 0.364, 0.8669], ["N", 0.1285, 0.503, 0.6791], ["N", 0.5219, 0.0765, 0.8607], ["Zr", 0.7014, 0.5322, 0.7349], ["Zr", 0.1087, 0.4301, 0.8888], ["O", 0.3588, 0.3741, 0.5937], ["Zr", 0.4952, 0.7771, 0.6611], ["O", 0.1809, 0.095, 0.979], ["O", 0.6463, 0.1997, 0.5991], ["O", 0.8012, 0.0099, 0.8644], ["Hf", 0.5342, 0.4468, 0.8167], ["Hf", 0.5744, 0.2436, 0.8894], ["O", 0.289, 0.0125, 0.8922], ["O", 0.8245, 0.09, 0.6755], ["N", 0.0068, 0.2492, 0.9381], ["N", 0.8731, 0.4596, 0.7854], ["Hf", 0.0979, 0.7794, 0.7404], ["O", 0.6417, 0.9066, 0.6835], ["O", 0.5344, 0.9173, 0.6036], ["O", 0.3276, 0.8955, 0.9741], ["Hf", 0.0532, 0.0027, 0.8134], ["O", 0.8801, 0.6638, 0.6138], ["Zr", 0.5609, 0.7558, 0.7871], ["N", 0.6459, 0.6096, 0.4743], ["Hf", 0.3803, 0.0197, 0.8233], ["Hf", 0.6648, 0.0305, 0.8183], ["O", 0.3628, 0.6152, 0.6705], ["Hf", 0.7994, 0.8633, 0.9046], ["Zr", 0.7863, 0.9424, 0.7267], ["O", 0.7539, 0.2526, 0.5026], ["O", 0.1267, 0.1209, 0.4601], ["Zr", 0.6629, 0.0238, 0.6298], ["N", 0.6286, 0.4419, 0.8804], ["O", 0.2355, 0.0221, 0.5734], ["O", 0.39, 0.9415, 0.6867], ["O", 0.7365, 0.1093, 0.7615], ["N", 0.2574, 0.8359, 0.5042], ["O", 0.1609, 0.3804, 0.759], ["N", 0.8483, 0.3524, 0.6174], ["Zr", 0.2746, 0.3062, 0.8062], ["O", 0.0467, 0.0049, 0.6408], ["O", 0.3925, 0.4297, 0.7726], ["Zr", 0.938, 0.8447, 0.6332], ["O", 0.0913, 0.5522, 0.5872], ["O", 0.14, 0.8378, 0.8044], ["O", 0.4817, 0.7282, 0.9392], ["O", 0.8418, 0.7381, 0.503], ["O", 0.4967, 0.233, 0.9502], ["O", 0.805, 0.9372, 0.6036], ["Zr", 0.7724, 0.28, 0.6768], ["Zr", 0.0336, 0.4208, 0.6282], ["N", 0.2408, 0.6535, 0.7579], ["N", 0.6508, 0.5907, 0.9723], ["O", 0.269, 0.2445, 0.5117], ["O", 0.0275, 0.041, 0.8844], ["O", 0.968, 0.4915, 0.5037], ["N", 0.1362, 0.7943, 0.6709], ["O", 0.4878, 0.7335, 0.5342], ["O", 0.7952, 0.6192, 0.8861], ["O", 0.3903, 0.1639, 0.7713], ["O", 0.6457, 0.8082, 0.874], ["Hf", 0.2636, 0.6637, 0.8244], ["O", 0.733, 0.8635, 0.7852], ["Zr", 0.3989, 0.1384, 0.7054], ["Zr", 0.2117, 0.6595, 0.6329], ["Zr", 0.5979, 0.6314, 0.8908], ["O", 0.2037, 0.0987, 0.8109], ["O", 0.8394, 0.4024, 0.9832], ["O", 0.1137, 0.2674, 0.6102], ["Zr", 0.2389, 0.9494, 0.6454], ["Hf", 0.8085, 0.4395, 0.9117], ["O", 0.0408, 0.7927, 0.5724], ["Hf", 0.2916, 0.4962, 0.7194], ["N", 0.9309, 0.7988, 0.9543], ["N", 0.9312, 0.276, 0.7193], ["O", 0.5996, 0.6641, 0.6188], ["O", 0.9345, 0.8001, 0.8609], ["O", 0.6941, 0.6173, 0.8001]]}, "structure_after_r2scan": {"lattice_angstrom": [[10.88, 0.0, 0.0], [0.0, 10.88, 0.0], [0.0, 0.0, 29.938]], "sites_fractional": [["Si", 0.0198, 0.025, 0.4485], ["Si", 0.2403, 0.2253, 0.4582], ["Si", 0.0296, 0.5287, 0.457], ["Si", 0.2282, 0.7498, 0.4591], ["Si", 0.5464, 0.0414, 0.4594], ["Si", 0.7059, 0.2059, 0.4548], ["Si", 0.5299, 0.5224, 0.4559], ["Si", 0.7565, 0.7152, 0.4602], ["Si", 0.1352, 0.3789, 0.4127], ["Si", 0.3872, 0.1225, 0.4108], ["Si", 0.1255, 0.8749, 0.4057], ["Si", 0.3772, 0.6349, 0.4139], ["Si", 0.6243, 0.3692, 0.4098], ["Si", 0.867, 0.1294, 0.4082], ["Si", 0.6377, 0.8754, 0.4156], ["Si", 0.884, 0.6191, 0.4061], ["Si", 0.002, 0.2563, 0.366], ["Si", 0.2558, 0.0019, 0.3644], ["Si", 0.0001, 0.7511, 0.3619], ["Si", 0.2561, 0.5057, 0.366], ["Si", 0.4989, 0.2512, 0.3631], ["Si", 0.7501, 0.9969, 0.3639], ["Si", 0.5049, 0.7556, 0.3674], ["Si", 0.7503, 0.4959, 0.3645], ["Si", 0.125, 0.125, 0.318], ["Si", 0.375, 0.375, 0.318], ["Si", 0.125, 0.625, 0.318], ["Si", 0.375, 0.875, 0.318], ["Si", 0.625, 0.125, 0.318], ["Si", 0.875, 0.375, 0.318], ["Si", 0.625, 0.625, 0.318], ["Si", 0.875, 0.875, 0.318], ["Si", 0.0, 0.0, 0.2726], ["Si", 0.25, 0.25, 0.2726], ["Si", 0.0, 0.5, 0.2726], ["Si", 0.25, 0.75, 0.2726], ["Si", 0.5, 0.0, 0.2726], ["Si", 0.75, 0.25, 0.2726], ["Si", 0.5, 0.5, 0.2726], ["Si", 0.75, 0.75, 0.2726], ["Si", 0.125, 0.375, 0.2271], ["Si", 0.375, 0.125, 0.2271], ["Si", 0.125, 0.875, 0.2271], ["Si", 0.375, 0.625, 0.2271], ["Si", 0.625, 0.375, 0.2271], ["Si", 0.875, 0.125, 0.2271], ["Si", 0.625, 0.875, 0.2271], ["Si", 0.875, 0.625, 0.2271], ["Si", 0.0, 0.25, 0.1817], ["Si", 0.25, 0.0, 0.1817], ["Si", 0.0, 0.75, 0.1817], ["Si", 0.25, 0.5, 0.1817], ["Si", 0.5, 0.25, 0.1817], ["Si", 0.75, 0.0, 0.1817], ["Si", 0.5, 0.75, 0.1817], ["Si", 0.75, 0.5, 0.1817], ["Si", 0.125, 0.125, 0.1363], ["Si", 0.375, 0.375, 0.1363], ["Si", 0.125, 0.625, 0.1363], ["Si", 0.375, 0.875, 0.1363], ["Si", 0.625, 0.125, 0.1363], ["Si", 0.875, 0.375, 0.1363], ["Si", 0.625, 0.625, 0.1363], ["Si", 0.875, 0.875, 0.1363], ["Si", 0.9928, 0.0087, 0.0894], ["Si", 0.2476, 0.2532, 0.0876], ["Si", 0.0021, 0.4987, 0.0916], ["Si", 0.2525, 0.7477, 0.0886], ["Si", 0.5027, 0.9911, 0.0909], ["Si", 0.7519, 0.2491, 0.0914], ["Si", 0.4935, 0.4992, 0.089], ["Si", 0.7453, 0.7555, 0.0909], ["Si", 0.1133, 0.3787, 0.0403], ["Si", 0.3829, 0.1213, 0.0479], ["Si", 0.118, 0.877, 0.0488], ["Si", 0.3718, 0.6179, 0.0381], ["Si", 0.6148, 0.3616, 0.048], ["Si", 0.867, 0.1322, 0.0399], ["Si", 0.6189, 0.8648, 0.0403], ["Si", 0.8758, 0.6297, 0.0512], ["Si", 0.9588, 0.2897, 0.99], ["Si", 0.2579, 0.9904, 0.0059], ["Si", 0.997, 0.7486, 0.0018], ["Si", 0.2035, 0.5316, 0.9923], ["Si", 0.5406, 0.1977, 0.0004], ["Si", 0.7022, 0.0352, 0.0002], ["Si", 0.5407, 0.6908, 0.9901], ["Si", 0.7439, 0.501, 0.0116], ["O", 0.3792, 0.3294, 0.6907], ["N", 0.3242, 0.8013, 0.6092], ["O", 0.3921, 0.1578, 0.624], ["O", 0.4824, 0.4723, 0.5042], ["Hf", 0.123, 0.9237, 0.5383], ["O", 0.2397, 0.4814, 0.8424], ["N", 0.5679, 0.682, 0.7243], ["O", 0.4377, 0.3131, 0.8466], ["Hf", 0.992, 0.4646, 0.7321], ["O", 0.4944, 0.0111, 0.5084], ["O", 0.3681, 0.8356, 0.8405], ["O", 0.9896, 0.98, 0.4985], ["O", 0.7351, 0.9869, 0.9507], ["O", 0.6319, 0.4214, 0.6738], ["Hf", 0.3511, 0.8466, 0.9095], ["Zr", 0.7417, 0.5463, 0.6309], ["Zr", 0.9378, 0.6369, 0.549], ["Zr", 0.881, 0.6225, 0.8171], ["Hf", 0.8206, 0.2732, 0.7852], ["Hf", 0.0292, 0.7033, 0.9069], ["Zr", 0.4908, 0.3226, 0.6362], ["O", 0.5129, 0.9461, 0.7838], ["Hf", 0.883, 0.1804, 0.8833], ["O", 0.1248, 0.6412, 0.4705], ["Zr", 0.7416, 0.3308, 0.5637], ["O", 0.9721, 0.6596, 0.7592], ["O", 0.2105, 0.7385, 0.8991], ["N", 0.9967, 0.9836, 0.7469], ["O", 0.7471, 0.2587, 0.922], ["O", 0.5986, 0.4298, 0.588], ["O", 0.649, 0.3743, 0.7675], ["O", 0.051, 0.5961, 0.8498], ["O", 0.1901, 0.2713, 0.8722], ["Hf", 0.2756, 0.2279, 0.5779], ["N", 0.4684, 0.624, 0.8339], ["Zr", 0.5783, 0.5892, 0.5452], ["O", 0.9484, 0.1719, 0.8173], ["O", 0.2111, 0.1058, 0.6941], ["O", 0.9797, 0.5318, 0.9283], ["Hf", 0.1588, 0.1331, 0.9147], ["O", 0.2228, 0.4744, 0.9434], ["O", 0.7676, 0.5403, 0.5556], ["Hf", 0.4136, 0.8852, 0.5533], ["O", 0.1154, 0.6558, 0.987], ["O", 0.7162, 0.2168, 0.8392], ["Hf", 0.0239, 0.1094, 0.6979], ["O", 0.5803, 0.1729, 0.6808], ["O", 0.8904, 0.8149, 0.6958], ["N", 0.8398, 0.5141, 0.6909], ["O", 0.9164, 0.3694, 0.8677], ["N", 0.129, 0.4996, 0.6779], ["N", 0.521, 0.0791, 0.8605], ["Zr", 0.6969, 0.5325, 0.7352], ["Zr", 0.1063, 0.4326, 0.8892], ["O", 0.3575, 0.3803, 0.5943], ["Zr", 0.4962, 0.7757, 0.6623], ["O", 0.1819, 0.0932, 0.9788], ["O", 0.6669, 0.205, 0.6037], ["O", 0.8016, 0.0117, 0.8652], ["Hf", 0.531, 0.4462, 0.8161], ["Hf", 0.5731, 0.246, 0.8891], ["O", 0.2906, 0.0132, 0.8933], ["O", 0.8259, 0.0897, 0.6758], ["N", 0.008, 0.2535, 0.9384], ["N", 0.872, 0.4582, 0.7854], ["Hf", 0.0919, 0.7836, 0.7399], ["O", 0.6458, 0.9039, 0.6833], ["O", 0.5356, 0.9201, 0.6027], ["O", 0.3321, 0.894, 0.975], ["Hf", 0.05, 0.0017, 0.8148], ["O", 0.881, 0.6667, 0.614], ["Zr", 0.5586, 0.7581, 0.7866], ["N", 0.6458, 0.6153, 0.473], ["Hf", 0.379, 0.0215, 0.8236], ["Hf", 0.6642, 0.0292, 0.8192], ["O", 0.3627, 0.6157, 0.671], ["Hf", 0.7971, 0.8635, 0.904], ["Zr", 0.788, 0.9435, 0.7274], ["O", 0.7544, 0.2521, 0.503], ["O", 0.1287, 0.1261, 0.4555], ["Zr", 0.6646, 0.0229, 0.6306], ["N", 0.6279, 0.4459, 0.8795], ["O", 0.2439, 0.0231, 0.5732], ["O", 0.393, 0.9415, 0.6857], ["O", 0.7373, 0.1072, 0.7623], ["N", 0.2542, 0.8398, 0.5038], ["O", 0.1585, 0.3821, 0.7589], ["N", 0.8535, 0.3656, 0.6173], ["Zr", 0.2714, 0.3076, 0.8068], ["O", 0.0478, 0.0058, 0.6402], ["O", 0.3892, 0.4303, 0.7728], ["Zr", 0.9405, 0.8453, 0.6338], ["O", 0.0927, 0.5542, 0.5857], ["O", 0.1388, 0.8386, 0.8042], ["O", 0.485, 0.7244, 0.9394], ["O", 0.8476, 0.7425, 0.5019], ["O", 0.496, 0.2325, 0.9505], ["O", 0.8053, 0.935, 0.6044], ["Zr", 0.7716, 0.2785, 0.6747], ["Zr", 0.0424, 0.4171, 0.6258], ["N", 0.2378, 0.656, 0.7576], ["N", 0.6551, 0.5883, 0.9766], ["O", 0.2758, 0.2454, 0.5093], ["O", 0.026, 0.044, 0.8856], ["O", 0.9657, 0.4927, 0.5034], ["N", 0.1385, 0.7954, 0.6702], ["O", 0.4905, 0.7389, 0.5314], ["O", 0.7924, 0.6255, 0.8863], ["O", 0.3856, 0.1652, 0.7714], ["O", 0.6419, 0.8147, 0.8726], ["Hf", 0.2592, 0.6672, 0.8239], ["O", 0.732, 0.8647, 0.7849], ["Zr", 0.4007, 0.1396, 0.706], ["Zr", 0.2144, 0.6594, 0.6327], ["Zr", 0.5952, 0.6343, 0.8876], ["O", 0.2001, 0.0984, 0.8129], ["O", 0.8427, 0.4029, 0.985], ["O", 0.118, 0.2628, 0.6058], ["Zr", 0.2393, 0.9485, 0.6459], ["Hf", 0.8065, 0.4443, 0.9125], ["O", 0.0389, 0.7951, 0.5713], ["Hf", 0.2894, 0.4978, 0.7201], ["N", 0.9284, 0.7982, 0.9552], ["N", 0.9275, 0.2778, 0.7181], ["O", 0.5965, 0.6639, 0.6174], ["O", 0.9354, 0.8058, 0.8616], ["O", 0.6922, 0.6202, 0.7998]]}, "definitions": "The barrier for holes is the channel's valence edge less the insulator's, and that for electrons is the insulator's conduction edge less the channel's. By our own rule, the glass's valence edge passes over one filled level for every 20 anions, which in oxides usually puts it 0.2 to 0.7 eV under the highest, and with nitrogen can put it further. Its conduction edge passes over up to as many empty levels that are spread over fewer than ten atoms.", "run_times": ["r²SCAN and HSE06 on the channel's crystal in our DFT code (8 atoms): 26 s on 16 vCPUs (Intel Xeon).", "melt, quench and vibrations of the glass with PET-MAD, 6 runs (101 atoms): 2,020 to 2,096 s each on 4 vCPUs (AMD EPYC).", "r²SCAN relaxation of the glass in our DFT code, 6 runs (101 atoms): 279 to 682 s each on 16 vCPUs (AMD EPYC, Intel Xeon).", "levels of the glass in our DFT code, once with HSE06 and twice with dielectric-dependent PBE0, 6 runs (101 atoms): 320 to 596 s each on 16 vCPUs (AMD EPYC, Intel Xeon).", "melt and quench of the insulator on the channel with PET-MAD, 10 runs (215 atoms): 489 to 1,120 s each on 16 vCPUs (AMD EPYC, Intel Xeon).", "r²SCAN relaxation of the stack in our DFT code, 10 runs (215 atoms): 120 to 419 s each on 16 vCPUs (AMD EPYC)."]}